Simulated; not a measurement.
{"formula": "BaSi6", "space_group": "Cmcm", "property": "relaxed structure and formation energy", "method": {"name": "r²SCAN", "program": "dft", "known_error": "On alloys and other crystals with few anions or none in our tests, it missed measured formation enthalpies by 0.05 eV per atom and volumes by 1.5% on average."}, "notes": ["A learned potential took the relaxation's first steps, and DFT finished it. No distortion of lower symmetry was looked for, except any that an order of spins or orbitals brings, so the crystal may be unstable against one.", "The hull is built from a list of measured and predicted phases of these elements, in the same method. Most of those were relaxed by a learned potential and then loosely by DFT, which in a few left the potential's cell as it was.", "The states at the Fermi level are averaged over about 0.1 eV.", "A label such as Si1 counts that element's sites, in the structure's order.", "The measured crystal that matches it was made under high pressure, and may be only metastable at normal pressure.", "The formation energy is relative to bcc Ba and diamond Si.", "Our list of phases has no other structure of this formula, so none was compared."], "structure": {"cell": {"a": 4.448, "b": 10.472, "c": 12.054}, "sites": [["Ba", "4c", 0, 0.2214, 0.25], ["Si", "8f", 0, 0.0615, 0.6482], ["Si", "8f", 0, 0.2538, 0.538], ["Si", "8f", 0, 0.4771, 0.5971]], "relaxed_in": "r²SCAN", "before_relaxation": {"source": "a measured one from the Crystallography Open Database", "space_group": "Cmcm", "cell": {"a": 4.479, "b": 10.368, "c": 11.963}, "sites": [["Ba", "4c", 0, 0.2255, 0.25], ["Si", "8f", 0, 0.059, 0.6468], ["Si", "8f", 0, 0.253, 0.5374], ["Si", "8f", 0, 0.4765, 0.5982]]}}, "values": {"formation_energy_eV_per_atom": -0.091, "energy_above_hull_meV_per_atom": 104, "cohesive_energy_eV_per_atom": 4.38, "band_gap_eV": 0.0, "states_at_fermi_level_per_eV_per_atom": 0.34, "unenhanced_sommerfeld_coefficient_mJ_per_K2_per_mol_of_atoms": 0.8, "density_g_per_cm3": 3.62, "volume_Å3_per_atom": 20.05, "magnetic_order": "none", "dimensions_of_bonding": 3, "is_polar": false, "nearest_neighbours_Å": {"Si–Si": 2.39, "Ba–Si": 3.21}, "neighbours": {"Ba": "18 Si at 3.21 to 3.66 Å", "Si1": "4 Si (1 at 2.41, 1 at 2.45 and 2 at 2.47 Å) and 3 Ba (1 at 3.21 and 2 at 3.41 Å)", "Si2": "4 Si (3 at 2.41 and 1 at 2.44 Å) and 3 Ba (2 at 3.40 and 1 at 3.49 Å) [1 more Si at 3.25 Å]", "Si3": "4 Si (1 at 2.39, 1 at 2.44 and 2 at 2.47 Å) and 3 Ba (2 at 3.56 and 1 at 3.66 Å) [1 more Si at 3.25 Å]"}, "lowest_mixture_of_other_formulas": [{"formula": "Si", "share_of_atoms": 0.571}, {"formula": "BaSi2", "space_group": "Pnma", "share_of_atoms": 0.429, "formation_energy_eV_per_atom": -0.456, "structure_is_from": "the Materials Project"}], "energy_above_that_mixture_meV_per_atom": 104}, "measured": ["Measured at 295 K: a = 4.479 Å, b = 10.368 Å and c = 11.963 Å (Zeitschrift für Kristallographie - New Crystal Structures 224, 347, 2009; COD 8103027). That crystal was made under high pressure. The relaxed volume is 1.1% larger. In the measured cell, the relaxed fractional coordinates put every atom within 0.05 Å of its measured place.", "Measured: volume 19.84 Å³/atom (293 K, diffraction)."], "notes_on_the_results": {"notes": ["The relaxed crystal is itself among the listed phases, one from the Materials Project, and the Materials Project or the COD lists a sample in its space group.", "No moments survive from a start with parallel spins."]}, "run_times": {"relaxation_and_ground_state": ["r²SCAN single point, 2 runs (14 atoms): 9 s (128 k-points, light settings) and 19 s (30 k-points, spin-polarised) on 4 vCPUs (AMD EPYC).", "r²SCAN single point, 2 runs (14 atoms): 8 s (128 k-points, spin-polarised, light settings) and 13 s (300 k-points) on 16 vCPUs (AMD EPYC).", "r²SCAN relaxation (14 atoms, 180 k-points, 6 steps): 23 s on 16 vCPUs (AMD EPYC).", "r²SCAN single point with band energies (14 atoms, 180 k-points, bands at 182 k-points): 10 s on 16 vCPUs (AMD EPYC).", "Together these used 16 vCPU-minutes."]}}